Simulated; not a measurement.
{"title": "SiHCl₃(g) → SiCl₃* + H*, at an atom of a step's edge and a top atom bonded to it (bare C and bare Si) on otherwise H-covered 4H-SiC(0001) with bilayer steps", "sort": "dissociative adsorption", "process": "epitaxy on 4H-SiC from the vapour, or its doping, pretreatment or contamination", "equation": "SiHCl₃(g) → SiCl₃* + H*", "surface": "H-covered 4H-SiC(0001) with bilayer steps: the face that ends in Si, with a strip of the top bilayer, four zigzag chains wide, that runs along ⟨11-20⟩ and repeats every eight. The slab is two atomic layers thinner between the strips. The site is at the edge that ends in atoms with one dangling bond each. At the other edge, a top atom of Si is bonded to the lower terrace, and one of C bears two H. The terraces are far narrower than an off-axis wafer's, and only one of the polytype's two sorts of bilayer is on top. Each dangling bond bears H, except at the reacting site. The site is an atom of a step's edge and a top atom bonded to it (C and Si), which are bare. What it costs to uncover a site isn't counted. In the equation, * marks a group on the surface.", "molecules": ["trichlorosilane"], "series": [{"series": "dissociative adsorption, as the site changes (reaction: SiHCl₃(g) → SiCl₃* + H*; crystal: 4H-SiC; face: (0001) with bilayer steps; cover of the other sites: H)", "what_changes": "the site", "here": "at an atom of a step's edge and a top atom bonded to it (bare C and bare Si)"}, {"series": "dissociative adsorption, as the reaction changes (crystal: 4H-SiC; face: (0001) with bilayer steps; cover of the other sites: H; at an atom of a step's edge and a top atom bonded to it (bare C and bare Si))", "what_changes": "the reaction", "here": "SiHCl₃(g) → SiCl₃* + H*"}, {"series": "dissociative adsorption, as the face changes (reaction: SiHCl₃(g) → SiCl₃* + H*; crystal: 4H-SiC; cover of the other sites: H; site: an atom of a step's edge and a top atom bonded to it)", "what_changes": "the face", "here": "(0001) with bilayer steps, at an atom of a step's edge and a top atom bonded to it (bare C and bare Si)"}], "method": {"slab": "The slab has 6 atomic layers, and was built at the bulk's r²SCAN+rVV10 lattice constants. Its lowest two layers are held, as is the underside's ending of H. The top's reconstruction and cover were chosen, and weren't tested against others. For this record DFT relaxed all but the 96 held atoms of the slab's 222 (Si₈₀C₈₀H₆₂), in a periodic cell of 12.30 by 21.30 Å at 90° (2.62 nm²) that is 25 Å high.", "dft": "Plane-wave PAW DFT in our DFT code, with a cutoff of 510 eV (around which the plane waves fade out), the single k-point (0.25, 0.25), Gaussian smearing of 0.02 eV and a dipole correction. Each gas is one molecule in a box, at the same cutoff. Structures were converged on r²SCAN+rVV10's own forces, to 0.03 eV/Å unless a doubt says otherwise, by our optimiser, in which a learned potential only chooses the next point. Each energy is then a single point with a search for lower electronic states, magnetic ones included. The values in HSE06-D3(BJ), rev-vdW-DF2, RPBE and ωB97M-V are such single points on r²SCAN+rVV10's structures, and not those methods' own minima or saddles. RPBE has no dispersion term, so can put a state that dispersion binds, as it does a large adsorbed molecule, far too high.", "search": "Paths were searched with the potential PET-MAD (PET-MAD-S 1.6, learned from r²SCAN without spin), with D3(BJ) added. From 2 choices of reacting atoms it relaxed 285 poses with the bonds half made, tried to climb from 4 of them to saddles, and drove the bonds from 78 other starts, and found 3 paths, repeats included. The choices were of these sorts: SiCl₃ goes to the C atom and H to the Si atom; SiCl₃ goes to the Si atom and H to the C atom. One of the lowest paths was then tried in DFT. A path, or another reaction altogether, may exist.", "zero_point_terms": "They are harmonic, from the vibrations of 15 atoms at and around the reacting bonds, with all the others held. Each is for r²SCAN+rVV10's own states, and needn't suit a method whose value is between others.", "warnings": "The optimiser's points go through the program's interface for dynamics, which can warn of a trajectory's energy whenever the search jumps to an unrelated structure. A real change of electronic state at a given structure shows against its single point, and is then listed as a doubt."}, "known_errors": ["This sort of step missed our check against measurements. Against 3 measured activation energies of hydrides' and HCl's sticking on Si(001) and Ge(001), with zero-point terms added and the lowest of our mechanisms for each, r²SCAN+rVV10 was off by 0.33 eV on average (98% of their mean size), and too low in each. On the same structures the error was 0.26 eV (77%) in HSE06-D3(BJ), 0.21 eV (62%) in rev-vdW-DF2, 0.19 eV (57%) in RPBE. An apparent activation energy of sticking is only a rough measure of the saddle's energy from the gas.", "In 94 random steps of this kind, a second search with two to four times the tries found a path more than 0.1 eV lower, or one with no barrier, in 6, where barriers averaged 1.0 eV. Six slower ones hadn't ended, and neither search can find a mechanism that wasn't among its routes.", "On our structures, mostly of non-metals, VASP's single points repeated 133 of r²SCAN+rVV10's barriers to 0.008 eV on average (1% of their mean size), and 159 reaction energies to 0.012 eV (1%). A finer k-mesh moved such values by under 0.01 eV on average (under 1%), and by 0.17 eV at most.", "Energies are electronic ones, extrapolated to no smearing, with no zero-point, thermal or entropy terms and no spin–orbit coupling. They hold for this slab and coverage, and the slab's size wasn't varied for this case."], "reacting_bonds": {"where_the_product's_search_began": "SiCl₃ goes to the Si atom and H to the C atom", "bonds_to_form": ["Si223–Si15", "H227–C30"], "bonds_to_break": ["Si223–H227"]}, "outcome": "No path for this step was found, so the barrier is unknown. One search ended thus: “A fragment took another site first.” The product is the lowest that a separate search with the potential found, relaxed by DFT.", "values": [{"quantity": "barrier", "definition": "No path was found.", "eV": null}, {"quantity": "adsorption energy", "definition": "The energy of the adsorbed complex less that of the reactants apart. It's negative where the gas binds, before it reacts. Only places near the reacting sites were searched.", "eV": {"r²SCAN+rVV10": -0.63, "HSE06-D3(BJ)": -0.81, "rev-vdW-DF2": -0.58, "RPBE": 0.17, "ωB97M-V": -0.75}, "agreement": "The slab's 4 methods with dispersion agree on the sign, and span 0.23 eV, or 37% of r²SCAN+rVV10's value. RPBE, without dispersion, has the opposite sign to r²SCAN+rVV10.", "zero_point_term_to_add_eV": {"r²SCAN+rVV10": 0.02}}, {"quantity": "reaction energy", "definition": "The energy of the surface after the step less that of the reactants apart. It's negative where the step releases energy.", "eV": {"r²SCAN+rVV10": -2.89, "HSE06-D3(BJ)": -3.18, "rev-vdW-DF2": -2.79, "RPBE": -2.02, "ωB97M-V": -2.98}, "agreement": "The slab's 4 methods with dispersion agree on the sign, and span 0.39 eV, or 13% of r²SCAN+rVV10's value. RPBE, without dispersion, has the same sign as r²SCAN+rVV10.", "zero_point_term_to_add_eV": {"r²SCAN+rVV10": 0.1}}], "states": {"about": "All of these are r²SCAN+rVV10's, unless a key names another method. An atom's number is its place in the cell, and a bonded neighbour is any atom within about 1.3 times the sum of the covalent radii, which at a saddle can be a mere contact. Energies count from the surface before the step, with any arriving gas far away. Stiff vibrations are the harmonic ones above 1300 cm⁻¹, of the atoms around the reacting bonds alone. Bader's charges are left out where their basins were doubtful, and on a slab with covalent bonds between like atoms, where their signs can mislead. Löwdin's are on another scale, and are too positive by the electrons that their orbitals miss, as their mean shows. A slab's gap and edges are those of the whole thin slab at its k-points, surface states and underside included, so they aren't the material's own. Those points omit Γ, so they can overstate even the slab's gap, and serve only to compare states. Where a molecule has no bound empty level, its LUMO is a state of its box. The dipole is the whole cell's, and is positive where its positive end is on top.", "in_order": [{"state": "the surface before the step", "is": "a minimum", "stiff_vibrations_per_cm": [2166, 3039], "bonded_neighbours_Å": {"Si15": "C30 1.73, C31 1.83, C27 1.84", "C30": "Si15 1.73, Si14 1.83, Si46 1.84"}, "loewdin_charges_e": {"Si15": 1.16, "C30": -1.04, "mean of all atoms": 0.04}, "gap_eV": {"r²SCAN+rVV10": 2.05, "HSE06-D3(BJ)": 2.69}, "band_edges_from_the_vacuum_eV": {"r²SCAN+rVV10": {"highest_filled": -5.47, "lowest_empty": -3.43}, "HSE06-D3(BJ)": {"highest_filled": -5.84, "lowest_empty": -3.14}}, "dipole_e_Å": -2.35}, {"state": "the arriving gas", "is": "a molecule of SiHCl₃", "lengths_Å": {"Si223–H227": 1.47}, "stiff_vibrations_per_cm": [2303], "bonded_neighbours_Å": {"Si223": "H227 1.47, Cl226 2.03, Cl224 2.03, Cl225 2.03", "H227": "Si223 1.47"}, "loewdin_charges_e": {"Si223": 1.09, "H227": -0.08, "mean of all atoms": 0.07}, "homo_lumo_gap_eV": {"r²SCAN+rVV10": 7.45, "HSE06-D3(BJ)": 8.21}}, {"state": "the adsorbed complex", "is": "a minimum off the path, the lowest that was found with the gas whole, which may lie at another site", "energy_eV": -0.63, "lengths_Å": {"Si223–H227": 1.46, "Cl225–Si15": 2.54, "Si223–Si15": 3.55}, "stiff_vibrations_per_cm": [2123, 2361, 3038], "bonded_neighbours_Å": {"Si15": "C30 1.75, C31 1.84, C27 1.85, Cl225 2.54", "Si223": "H227 1.46, Cl224 2.02, Cl226 2.02, Cl225 2.11", "Cl225": "Si223 2.11, Si15 2.54", "H227": "Si223 1.46"}, "loewdin_charges_e": {"Si15": 1.12, "Si223": 1.07, "Cl225": -0.11, "H227": -0.05, "mean of all atoms": 0.04}, "gap_eV": {"r²SCAN+rVV10": 2.62, "HSE06-D3(BJ)": 3.22}, "dipole_e_Å": -2.04, "other_bonds_since_the_reactants": "Si15–Cl225 formed"}, {"state": "the surface after the step", "is": "a minimum", "energy_eV": -2.89, "lengths_Å": {"Si223–Si15": 2.41, "H227–C30": 1.1, "Si223–H227": 3.25}, "stiff_vibrations_per_cm": [2200, 3011, 3027], "bonded_neighbours_Å": {"Si15": "C30 1.87, C31 1.87, C27 1.90, Si223 2.41", "C30": "H227 1.10, Si15 1.87, Si46 1.87, Si14 1.88", "Si223": "Cl224 2.04, Cl226 2.05, Cl225 2.07, Si15 2.41", "H227": "C30 1.10"}, "loewdin_charges_e": {"Si15": 0.84, "C30": -0.94, "Si223": 0.87, "H227": 0.21, "mean of all atoms": 0.04}, "gap_eV": {"r²SCAN+rVV10": 3.33, "HSE06-D3(BJ)": 3.96}, "band_edges_from_the_vacuum_eV": {"r²SCAN+rVV10": {"highest_filled": -6.14, "lowest_empty": -2.8}, "HSE06-D3(BJ)": {"highest_filled": -6.53, "lowest_empty": -2.58}}, "dipole_e_Å": -2.66}]}, "structures": {"about": "Positions in Å of the reacting groups and the atoms that hold them, with the vacuum along +z. The slab is periodic in its plane, so two bonded atoms may be printed a cell apart. The minima and saddles are r²SCAN+rVV10's.", "the surface before the step": "Si14 3.11 8.79 12.74; Si15 6.09 8.81 12.42; C27 6.16 6.98 12.16; C30 4.60 9.64 12.12; C31 7.69 9.64 12.12; Si46 4.61 9.77 10.28", "the surface after the step": "Si14 3.07 8.75 12.74; Si15 6.14 8.82 12.77; C27 6.15 7.02 12.17; C30 4.60 9.64 12.11; C31 7.70 9.64 12.13; Si46 4.61 9.74 10.24; Si223 6.03 9.36 15.11; Cl224 5.49 7.85 16.38; Cl225 4.66 10.89 15.32; Cl226 7.75 10.19 15.86; H227 4.56 10.66 12.52"}, "run_times": ["relaxations with the learned potential PET-MAD and D3(BJ) (222 atoms): 56 s on 8 vCPUs (AMD EPYC).", "search for the step's paths with the learned potential PET-MAD and D3(BJ), 2 runs (227 atoms): 9,818 to 10,907 s each on 16 vCPUs (AMD EPYC, Intel Xeon).", "r²SCAN+rVV10 relaxation in our DFT code, with the learned potential PET-MAD choosing the steps, 8 runs (222 to 227 atoms): 96 to 971 s each on 16 vCPUs (AMD EPYC, Intel Xeon).", "r²SCAN+rVV10 single point in our DFT code, with a search for lower electronic states, 8 runs (222 to 227 atoms): 139 to 508 s each on 16 vCPUs (AMD EPYC, Intel Xeon).", "r²SCAN+rVV10 relaxation of a molecule in our DFT code, with the learned potential PET-MAD choosing the steps (5 atoms): 15 s on 8 vCPUs (AMD EPYC).", "r²SCAN+rVV10 single point of a molecule in our DFT code, with a search for lower electronic states (5 atoms): 18 s on 8 vCPUs (AMD EPYC).", "r²SCAN+rVV10 search for saddles and their ends in our DFT code, with the learned potential PET-MAD choosing the steps, 2 runs (227 atoms): 1,651 to 1,836 s each on 16 vCPUs (AMD EPYC).", "search for the lowest product with the learned potential PET-MAD and D3(BJ) (227 atoms): 483 s on 16 vCPUs (AMD EPYC).", "rev-vdW-DF2 single point of a molecule in our DFT code, with a search for lower electronic states (5 atoms): 12 s on 8 vCPUs (AMD EPYC).", "RPBE single point of a molecule in our DFT code, with a search for lower electronic states (5 atoms): 7 s on 8 vCPUs (AMD EPYC).", "HSE06-D3(BJ) single point of a molecule in our DFT code, with a search for lower electronic states (5 atoms): 16 s on 8 vCPUs (AMD EPYC).", "ωB97M-V single point of a molecule in our DFT code, with a search for lower electronic states (5 atoms): 86 s on 8 vCPUs (AMD EPYC).", "rev-vdW-DF2 single point in our DFT code, with a search for lower electronic states, 4 runs (222 to 227 atoms): 109 to 199 s each on 16 vCPUs (AMD EPYC, Intel Xeon).", "RPBE single point in our DFT code, with a search for lower electronic states, 4 runs (222 to 227 atoms): 81 to 150 s each on 16 vCPUs (AMD EPYC).", "HSE06-D3(BJ) single point in our DFT code, with a search for lower electronic states, 3 runs (222 to 227 atoms): 24 to 26 s each on one H200.", "ωB97M-V single point in our DFT code, with a search for lower electronic states, 3 runs (222 to 227 atoms): 82 to 98 s each on one H200.", "r²SCAN+rVV10 force constants by finite differences in our DFT code, 4 runs (222 to 227 atoms): 1,311 to 2,565 s each on 16 vCPUs (AMD EPYC, Intel Xeon).", "r²SCAN+rVV10 force constants by finite differences in our DFT code (5 atoms): 65 s on 8 vCPUs (AMD EPYC).", "HSE06-D3(BJ) single point in our DFT code, with a search for lower electronic states (227 atoms): 967 s on 16 vCPUs (AMD EPYC).", "a run of our DFT code that needed more memory (227 atoms): 1,194 s on 16 vCPUs (AMD EPYC).", "ωB97M-V single point in our DFT code, with a search for lower electronic states (227 atoms): 3,493 s on 32 vCPUs (Intel Xeon)."]}